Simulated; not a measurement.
{"material": "amorphous Sb₁₉Se₄₇S₃₄", "family": "selector and phase-change alloys", "design": {"base": "Se", "second": "S", "second_percent": 34, "third": "Sb", "third_percent": 19, "fourth": null, "fourth_percent": 0}, "nominal_atomic_percent": {"S": 34.0, "Sb": 19.0, "Se": 47.0}, "method": "A learned potential (a NEP) made 4 melts of about 100 atoms at 1400 K. The DFT code then cooled them on r²SCAN+rVV10's own forces, from 1200 to 300 K at 14 K/ps under 0.3 GPa, at Γ, with large-core PAW datasets, a cutoff of 300 eV, a smearing of 0.15 eV, steps of 7 fs and a loose convergence of the electrons. It then relaxed the atoms and the volume at 0 K, with its usual datasets. The load was chosen to bring six trial glasses near their measured densities when a learned potential cooled them. So fast a quench leaves more disorder than a real glass has, and the composition may really crystallise or unmix. The DFT code calculated the cells in r²SCAN+rVV10 at Γ, without spin. A cell counts as relaxed if no force is over 0.15 eV/Å. A learned potential proposes how the ions follow a strain or a field, and directions in which it slides are pinned. That can leave one cell's modulus a fifth too high. The moduli are Voigt's averages, an upper bound. Neighbours are counted within 0.4 Å of the sum of their covalent radii but not across four-membered rings, and their means are over the atoms. The mean bond length averages each kind of bond's median. The formation energy is from the elements' crystals, in the same build and at the same cutoff but on their own k-meshes, with no correction. The electrons' responses are plain r²SCAN's. ε∞ and the Born charges are by perturbation theory, on a shifted 2×2×2 mesh. The spectrum is the DFT code's, of independent electrons on a 2×2×2 mesh, with the empty bands raised by HSE06's shift. Tauc's line is fitted where α is 100,000 to 400,000 per cm. The index is at 1550 nm, from that spectrum alone. The index leaves out the defects' absorption, below the Tauc gap or under 0.25 eV in r²SCAN. From that cut up to the foot of the range of Tauc's fit, or to 0.2 eV above the cut if that is higher, ε₂ is capped by a curve of Tauc's form, (1 − cut/E)², which is scaled to meet the spectrum there, so that ε₂ falls to zero with no step. That shape is a choice. The index's standard error holds the cut and the cap still. A nearly gapless cell's index can be a fifth from the others'. In plain r²SCAN the mean gap of the cells is 1.41 eV at Γ, but 1.31 eV on the spectrum's mesh, so a gap at Γ can overstate a cell's band gap.", "check_against_measurements": "None of these values has been checked against measurements.", "density_g_per_cm3": {"mean": 3.971, "standard_error": 0.026, "cells": 4}, "youngs_modulus_gpa": null, "refractive_index": {"mean": 2.6, "standard_error": 0.016, "cells": 4}, "static_dielectric_constant": {"mean": 9.885, "standard_error": 0.194, "cells": 4}, "tauc_gap_ev": {"mean": 1.704, "standard_error": 0.014, "cells": 4}, "mean_coordination": {"mean": 2.195, "standard_error": 0.007, "cells": 4}, "mean_bond_length_angstrom": {"mean": 2.405, "standard_error": 0.002, "cells": 4}, "formation_energy_ev_per_atom": {"mean": -0.034, "standard_error": 0.005, "cells": 4}, "reuss_lower_bound_on_youngs_modulus_gpa": null, "neighbours": {"S": {"S": {"number": 0.485, "median_distance_angstrom": 2.054}, "Sb": {"number": 0.875, "median_distance_angstrom": 2.48}, "Se": {"number": 0.64, "median_distance_angstrom": 2.217}}, "Sb": {"S": {"number": 1.566, "median_distance_angstrom": 2.48}, "Sb": {"number": 0.026, "median_distance_angstrom": 2.848}, "Se": {"number": 1.421, "median_distance_angstrom": 2.614}}, "Se": {"S": {"number": 0.463, "median_distance_angstrom": 2.217}, "Sb": {"number": 0.574, "median_distance_angstrom": 2.614}, "Se": {"number": 0.968, "median_distance_angstrom": 2.362}}}, "spectrum": {"note": "Near and below the gap it includes the defect states that so fast a quench leaves. There one cell's transition can dominate, and so coarse a mesh can exaggerate it.", "photon_energy_ev": [0.7, 1.2, 1.7, 2.2, 2.7, 3.2, 3.7, 4.2, 4.7], "epsilon_2": [0.0, 0.0, 0.036, 1.249, 4.222, 6.388, 8.002, 8.681, 8.445]}, "each_cells_hse06_gap_between_levels_at_gamma_ev": [2.041, 2.122, 2.007, 1.678], "hse06_shift_of_the_spectrum_ev": 0.566, "each_cells_refractive_index": [2.556, 2.631, 2.613, 2.599], "notes_on_the_results": {"why_null": "Values of youngs_modulus_gpa and reuss_lower_bound_on_youngs_modulus_gpa that aren't known to be sound are left out.", "remarks": ["HSE06's highest filled and lowest empty levels at Γ may be a defect's.", "HSE06's shift is how much further apart it puts the six levels on each side of the gap, on average, than r²SCAN does.", "Tauc's line is fitted to the cells' mean r²SCAN spectrum of independent electrons, raised by HSE06's shift, where α is 100,000 to 400,000 cm⁻¹.", "The cells that have a spectrum have a mean density of 3.971 g/cm³.", "The index depends on the place and the shape of its cut. With a linear ramp from 0.2 eV below the cut to 0.2 eV above it, in place of the cap, it would be 2.600."]}, "run_times": ["melt and quench on a learned NEP in LAMMPS, and an anneal on PET-MAD-S 1.6, of which only 4 hot melts are used here, 6 runs (97 to 103 atoms): 668 to 803 s each on 4 vCPUs (AMD EPYC, Intel Xeon).", "r²SCAN+rVV10 dynamics in the DFT code, for one of a quench's four stages, 16 runs (97 to 103 atoms): 248 to 558 s each on one H100.", "r²SCAN+rVV10 relaxation, 4 runs (97 to 103 atoms): 118 to 965 s each on 8 vCPUs (AMD EPYC, Intel Xeon).", "r²SCAN optical spectrum and HSE06 levels in the DFT code, 4 runs (97 to 103 atoms): 160 to 375 s each on 16 vCPUs (AMD EPYC, Intel Xeon).", "r²SCAN+rVV10 elastic constants in the DFT code, with the ions' moves proposed by the learned potential PET-MAD-S 1.6, 4 runs (97 to 103 atoms): 169 to 353 s each on 16 vCPUs (AMD EPYC, Intel Xeon).", "r²SCAN response to a field in the DFT code, 4 runs (97 to 103 atoms): 18 to 24 s each on one H100.", "r²SCAN+rVV10 force constants in the DFT code, along moves proposed by the learned potential PET-MAD-S 1.6, 4 runs (97 to 103 atoms): 174 to 906 s each on 16 vCPUs (Intel Xeon)."]}